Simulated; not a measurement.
{"formula": "Sr6CuAg2", "space_group": "C2/m", "property": "orbital make-up of the electronic states", "method": {"name": "r²SCAN, with Löwdin's projections of the states", "program": "our DFT code", "known_error": "In our tests on 61 crystals, our DFT code and VASP agreed within 0.05 eV on a centre and 1 point on a share nine times in ten, but another choice of orbitals often changes a share by 10 to 60% of itself, and typically moves a centre by 0.1 eV, or by 0.3 for an early metal's d and 0.7 for a metal's p."}, "notes": ["Our DFT code projects the states on free atoms' orbitals, made orthogonal by Löwdin's method, and our own script averages over energy, so counts and shares are approximate.", "A shell's centre is the mean energy of the middle 80% of its filled states, over all its element's atoms, and its marks are the means around their 10% and 90% points. Its count includes its share of the bonds, so a formally empty shell has one too.", "Energies are from the Fermi level, and states are counted down to −12 eV. A shell may have gaps between its marks, so its centre is a mean and needn't be a level. Weight in a distant band can pull a mark far out, and the centre too.", "Densities of states are of both spins, and are converged to about 5%, except beside narrow peaks and in dips. Those at the Fermi level are averaged over about 0.1 eV, so beside a steep edge they take in its tail.", "The rest of the states lies in shells that aren't named, such as most elements' outer s, or in no orbital, as between the atoms. Most metals' empty p shells aren't projected on, so their neighbours' counts and shares take in part of that weight.", "The empty d shell of Sr is projected on for the shares, and not for the counts.", "The d shell of Sr is wide enough to take in part of the neighbours' states, so its weight at the Fermi level can be too high."], "structure": {"cell": {"a": 14.409, "b": 4.351, "c": 11.358, "beta": 92.91}, "sites": [["Sr", "4i", 0.0871, 0, 0.7565], ["Sr", "4i", 0.36, 0, 0.9166], ["Sr", "4i", 0.3613, 0, 0.5557], ["Cu", "2a", 0, 0, 0], ["Ag", "4i", 0.2451, 0, 0.2817]], "relaxed_in": "r²SCAN", "starting_structure": "a calculated one from the Alexandria database"}, "values": {"filled_shells": {"Cu 3d": {"electrons_per_atom": 9.9, "centre_eV": -3.01, "lower_mark_eV": -3.1, "upper_mark_eV": -2.9}, "Ag 4d": {"electrons_per_atom": 9.9, "centre_eV": -5.0, "lower_mark_eV": -5.1, "upper_mark_eV": -4.9}}, "states_at_the_fermi_level_per_eV_per_atom": 0.68, "mean_states_per_eV_per_atom_in_ranges_from_the_fermi_level": {"−1.5 to 0 eV": 0.56, "−0.3 to 0 eV": 0.54, "0 to 0.3 eV": 0.88, "0 to 1.5 eV": 1.1}, "shares_at_the_fermi_level_percent": {"Sr 4d": 64, "Ag 4d": 1, "the rest": 35}, "states_at_the_fermi_level_per_eV_per_atom_of_its_element": {"Sr 4d": 0.66, "Cu 3d": 0.03, "Ag 4d": 0.021}}, "ground_state": {"method": "r²SCAN", "program": "our DFT code", "energy_above_hull_meV_per_atom": 47, "magnetic_order": "none"}, "notes_on_the_results": {"notes": ["Within 1.5 eV of the Fermi level the density of states, per eV and atom and averaged over about 0.1 eV, is highest (1.47) at +0.55 eV. Within 1.5 eV of the Fermi level it is lowest (0.45) at −0.65 eV."]}, "run_times": {"this_property": ["Our DFT code, r²SCAN single point with density of states, 2 runs (9 atoms, 243 k-points, 1,536-point k-mesh for the density of states): 70 to 73 s each on 16 vCPUs (AMD EPYC).", "Of these, the runs added for the analysis of the shells (methods run: r²SCAN) used 19 vCPU-minutes.", "Of these, the runs added for the analysis of the Fermi level (methods run: r²SCAN) used 19 vCPU-minutes.", "A calculation may also rest on runs that weren't added for it."]}}